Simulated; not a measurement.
{"formula": "InSbS", "space_group": "C2/m", "property": "surface energy and band edges", "of": {"face": "(1 0 0)", "termination": "S, with Sb at 0.54 Å beneath it as cut"}, "method": {"name": "r²SCAN+rVV10 on a slab, with HSE06 for the band edges that are marked so", "program": "dft", "known_error": "In our tests on ten faces, ionisation energies were on average 0.4 eV off in HSE06 and 0.8 in r²SCAN, and up to 1.1 and 1.7 too low (MgO), and seven faces' affinities 0.3 and 0.4 eV off on average, and up to 0.9 and 1.2; the surface energy is untested."}, "notes": ["Layers, chains or molecules can stay where the learned potential left them, with forces under the limit, so the outer atoms' moves are unsure.", "The cut breaks no bond between nearest neighbours.", "The slab is bare and stoichiometric. A learned potential (PET-OMat) chose its cut and starting positions, from which r²SCAN+rVV10 relaxed it, with its middle held. A reconstruction may have been missed.", "The values leave out spin–orbit coupling.", "The remaining notes are on the crystal's structure and ground state.", "Without spin–orbit coupling, a narrow gap in r²SCAN+rVV10 of a compound of Sb, Te, Hg or Tl can be too wide as well as too narrow."], "caution": "The crystal's structure or ground state is in some doubt; see the notes after the results.", "structure": {"cell": {"a": 12.235, "b": 3.984, "c": 7.87, "beta": 112.81}, "sites": [["In", "4i", 0.176, 0, 0.1063], ["Sb", "4i", 0.1584, 0, 0.448], ["S", "4i", 0.3891, 0, 0.1122]], "relaxed_in": "r²SCAN+rVV10", "starting_structure": "a calculated one from the Alexandria database", "slab": {"atoms": 24, "thickness_A": 22.6, "surface_cell": {"a": 3.98, "b": 7.87, "gamma": 90.0}}}, "values": {"surface_energy_J_per_m2": 0.16, "cleavage_energy_meV_per_A2": 19.8, "ionisation_energy_eV": 5.13, "electron_affinity_eV": 4.0, "ionisation_energy_hse06_eV": 5.25, "electron_affinity_hse06_eV": 3.84, "gap_at_face_eV": 1.13, "tensile_surface_stress_averaged_over_directions_N_per_m": 0.0, "outer_atoms_move_out_from_slab_middle_A": {"S": 0.0}}, "ground_state": {"method": "r²SCAN+rVV10", "program": "dft", "energy_above_hull_meV_per_atom": 57, "magnetic_order": "none"}, "notes_on_the_results": {"notes": ["The remaining notes are on the crystal's structure and ground state.", "The crystal lies 57 meV per atom above another structure of this formula, one from our own calculations in space group Pnma."]}, "run_times": {"this_property": ["The learned potential PET-OMat, first guess at the structure, which DFT may not use (6 atoms): 9 s on 4 vCPUs (AMD EPYC).", "The learned potential PET-OMat, screening and relaxations of candidate slabs, 2 runs (at most 128 atoms): 46 s (1 face) and 2.1 min (13 faces) on 16 vCPUs.", "r²SCAN+rVV10 relaxation in a fixed cell (18 atoms, 15 k-points, cell with vacuum, 4 steps): 15 s on 16 vCPUs (Intel Xeon).", "r²SCAN+rVV10 single point, 2 runs: 9 s (6 atoms, 90 k-points) and 41 s (18 atoms, 18 k-points, cell with vacuum) on 4 vCPUs.", "r²SCAN+rVV10 relaxation in a fixed cell, 3 runs (cell with vacuum): from 15 s (24 atoms, 15 k-points, 2 steps) to 38 s (42 atoms, 10 k-points, 5 steps) on 16 vCPUs (AMD EPYC), summing to 80 s.", "r²SCAN+rVV10 single point, 3 runs (cell with vacuum): from 12 s (24 atoms, 18 k-points) to 29 s (42 atoms, 12 k-points) on 16 vCPUs (AMD EPYC), summing to 58 s.", "r²SCAN+rVV10 single point, 3 runs: from 10 s (6 atoms, 96 k-points) to 21 s (30 atoms, 4 k-points, cell with vacuum) on 4 vCPUs (AMD EPYC), summing to 45 s.", "r²SCAN+rVV10 single point with band energies, 2 runs (cell with vacuum): 25 s (24 atoms, 18 k-points, bands at 26 k-points) and 76 s (42 atoms, 12 k-points, bands at 24 k-points) on 16 vCPUs (AMD EPYC).", "r²SCAN+rVV10 single point with band energies, 2 runs (6 atoms, bands at 1 k-point): 5 s (48 k-points) and 7 s (108 k-points) on 4 vCPUs (AMD EPYC).", "HSE06 single point with band energies (6 atoms, 108 k-points, bands at 5 k-points): 18 s on 16 vCPUs (AMD EPYC).", "HSE06 single point, 2 runs (cell with vacuum): 31 s (18 atoms, 8 k-points) and 51 s (30 atoms, 4 k-points) on 16 vCPUs (AMD EPYC).", "Together these used 2.5 vCPU-hours.", "These runs were for 2 cuts of its faces together."]}}